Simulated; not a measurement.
{"material": "amorphous Si₉₃Ca₇ oxynitride with 18% N", "nominal_atomic_percent": {"Ca": 2.53, "N": 11.5, "O": 52.4, "Si": 33.57}, "how_its_cells_were_made": "The learned potential PET-MAD-S 1.6 cooled 6 melts of about 104 atoms (starting temperature 3700 to 4400 K) at 82 to 98 K/ps, with its pressure corrected to DFT's, to 45% of their starting temperature, and then to 300 K in a few ps. VASP, in r²SCAN+rVV10 without spin, then relaxed each glass's atoms and volume at 0 K. Springs kept the hot anions from pairing. So fast a quench leaves more disorder than a real glass has, and the composition may really crystallise or unmix.", "cell": "Number 4 of 6. One cell's values scatter about the glass's.", "atoms_in_the_cell": {"Ca": 2, "N": 12, "O": 54, "Si": 35}, "structure": {"method": "A learned potential's quench, last relaxed in r²SCAN+rVV10 by our DFT code.", "cubic_cell_side_angstrom": 11.346, "positions_angstrom": {"Ca": [[7.87, 2.81, 5.26], [0.18, 5.35, 0.27]], "N": [[4.73, 6.15, 1.9], [7.46, 2.35, 3.1], [9.27, 4.55, 5.95], [1.79, 6.49, 6.62], [0.79, 9.06, 3.41], [2.85, 1.62, 0.33], [0.99, 6.26, 9.4], [1.03, 11.08, 10.61], [2.14, 10.06, 1.1], [3.0, 9.96, 3.85], [11.29, 3.73, 2.18], [7.91, 7.28, 5.99]], "O": [[2.27, 8.62, 10.03], [5.0, 4.66, 8.42], [6.66, 2.99, 7.36], [3.33, 6.5, 11.01], [2.59, 2.95, 2.77], [9.79, 9.14, 6.48], [0.93, 0.42, 4.39], [9.61, 2.66, 7.78], [1.34, 4.52, 4.45], [10.18, 0.93, 9.67], [6.41, 4.71, 3.33], [5.94, 7.28, 4.16], [10.34, 0.2, 6.09], [4.84, 4.44, 11.03], [3.95, 0.76, 2.65], [7.04, 4.08, 9.71], [6.17, 6.73, 11.02], [7.56, 5.59, 7.76], [1.36, 1.63, 9.02], [8.58, 8.13, 0.05], [10.02, 7.67, 4.29], [2.69, 7.78, 1.94], [5.02, 2.93, 1.83], [1.02, 9.77, 6.03], [10.72, 7.19, 1.69], [7.26, 3.83, 0.91], [5.96, 0.37, 7.53], [5.77, 10.32, 3.31], [0.06, 10.53, 8.24], [0.64, 1.01, 1.68], [6.02, 9.33, 6.09], [2.02, 5.32, 1.97], [4.59, 0.15, 5.31], [7.16, 0.2, 5.17], [10.24, 6.56, 7.46], [5.1, 2.21, 9.34], [5.01, 7.02, 6.56], [0.28, 4.4, 7.52], [8.11, 9.34, 4.29], [11.2, 8.75, 11.05], [3.58, 6.89, 8.57], [9.6, 1.8, 1.28], [9.29, 3.26, 10.39], [11.23, 2.58, 5.73], [0.54, 2.88, 11.14], [2.84, 3.58, 9.71], [8.65, 5.65, 11.19], [7.37, 6.79, 1.98], [3.6, 4.94, 6.15], [3.05, 6.4, 4.12], [9.88, 9.37, 2.04], [7.7, 1.44, 9.18], [9.78, 1.46, 3.91], [8.15, 11.26, 2.56]], "Si": [[4.77, 5.99, 0.18], [1.33, 9.48, 10.99], [7.64, 6.85, 0.39], [1.42, 10.2, 4.53], [4.45, 3.7, 9.65], [5.92, 10.96, 6.09], [10.46, 3.64, 6.71], [2.44, 7.02, 9.72], [10.96, 10.21, 6.74], [8.74, 1.43, 2.62], [6.12, 6.26, 2.91], [10.96, 1.19, 4.97], [1.93, 2.41, 10.36], [10.02, 8.43, 0.73], [0.31, 0.39, 9.29], [2.29, 5.51, 5.29], [11.15, 2.37, 1.28], [7.31, 10.63, 3.76], [2.24, 9.19, 2.51], [6.52, 3.4, 2.3], [1.39, 4.05, 2.88], [6.6, 4.44, 8.21], [3.59, 6.34, 7.07], [0.49, 6.02, 7.79], [6.32, 1.7, 8.38], [4.34, 11.0, 3.76], [6.22, 7.7, 5.73], [3.63, 2.13, 1.85], [9.2, 2.09, 9.23], [10.71, 8.29, 2.99], [1.74, 0.32, 0.71], [8.06, 4.15, 10.93], [8.84, 5.96, 6.75], [8.96, 8.4, 5.29], [3.15, 6.37, 2.52]]}}, "density": {"method": "The volume that VASP's r²SCAN+rVV10 gave after the learned potential's quench.", "known_error": "It was 4% from the measured density (root mean square) in 45 oxide glasses and dense films.", "g_per_cm3": 2.38}, "thermal_conductivity": {"method": "Calculated by the harmonic theory of Allen and Feldman, in r²SCAN+rVV10 without spin, by our plane-wave PAW DFT code. That relaxed the cell's atoms again at its volume, to 0.003 eV/Å, and found its force constants by perturbation theory, at 500 eV and Γ. They were interpolated to 4×4×4 wavevectors, with the long-ranged forces of the Born charges. A mode's diffusivity sums its couplings to the others by the heat flux, and we gave that sum's delta function a Gaussian's standard deviation of 1.5 meV, which is four spacings of the lower half of the modes. The modes have Bose–Einstein statistics, and the structure is frozen at every temperature. Anharmonicity, the long free paths of sound waves, any electrons' heat and a film's interfaces are left out.", "known_error": "It usually reads low, and it failed its check on films. For about 55 bulk oxide glasses at room temperature, it gave a median 0.8 of the measured value, and 0.65 to 1.1 for eight in ten. About a quarter of those were measured as diffusivities, which we multiplied by our own heat capacities. For 19 oxide and nitride films the median was 0.8 too, but that range was 0.5 to 1.6, and it predicted the changes between one laboratory's films no better than assuming none. In–Zn and In–Ga–Zn oxides read 0.45 to 0.75, and no oxide of Hf or Zr could be checked. Other temperatures are nearly unchecked, and the cold values can be much lower still, as Si₃N₄'s was at 100 K.", "at_300_k_w_per_m_k": 0.909, "along_x_y_and_z_at_300_k_w_per_m_k": [0.998, 0.842, 0.887], "by_temperature_w_per_m_k": {"100 K": 0.426, "150 K": 0.606, "200 K": 0.737, "250 K": 0.835, "300 K": 0.909, "400 K": 1.01, "500 K": 1.08, "600 K": 1.12}}, "dielectric_response": {"method": "Perturbation theory in r²SCAN+rVV10 by our DFT code, on a shifted 2×2×2 mesh, with the ions' part from the harmonic modes at Γ. One soft mode can dominate that part in a cell.", "known_error": "These weren't themselves checked against measurements. In 356 oxide cells both constants were a median 2% above those of a method in VASP, whose static constant erred by about 25% against measured oxides. That one was 1.6 to 1.8 times too high for five of nine films with much La or Zr, and only 0.4 to 0.6 of the four highest measured constants, those of Nb₂O₅, SrTa₂O₆, LaLuO₃ and a bismuth borate.", "electronic_dielectric_constant": 2.44, "static_dielectric_constant": 5.19, "mean_born_charges_e": {"Ca": 2.33, "N": -2.0, "O": -1.69, "Si": 3.16}}, "run_times": ["r²SCAN+rVV10 relaxation, perturbation theory with a field and Allen–Feldman sums in our DFT code (103 atoms): 447 s on 16 vCPUs (AMD EPYC)."]}